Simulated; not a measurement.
{"film": "amorphous InGaZnO₄ of low density (5.53 g/cm³)", "defect": "one added H", "method": "Plane-wave PAW DFT in VASP 6.6.1, with the potentials In_d, Ga_d_GW, Zn, O and H, at 450 eV, in a periodic amorphous cell of about 72 metal atoms, made self-consistent at the one k-point (¼, ¼, ¼). Each run begins with a rough one in PBEsol, which in a charged cell gives a BRMIX warning, as it starts from neutral atoms. Every run is a single point at a structure that r²SCAN relaxed in our DFT code, in a cell that a learned potential had quenched. A defect's structure is a minimum from a search about one site. It needn't be the lowest there, nor its charge the stable one. The cell has one defect for about 100 O, and a uniform background cancels any charge. Its O are matched to the perfect film's by the least movement, which also names any vacant site, and a distance from the defect is from the nearest of that site and its H. r²SCAN and LAK are meta-GGAs, and HSE06 is a screened hybrid. A shift is a core electron's binding energy, as XPS sees it, less its element's mean in the perfect cell. An initial-state shift has no hole, and is that of the depth of r²SCAN's 1s level, for the metals too. A shift with the hole comes from the cost in total energy of taking an electron from one atom's O 1s, In 3d, Ga 2p or Zn 2p shell and out of the cell, while the valence electrons relax, without spin, and the atoms and the other core electrons are held. That cost less the 1s level's depth is set against its mean over eight O, or two atoms of that metal, drawn at random from the perfect cell, and the difference is added to the initial-state shift. A defect's cell is aligned with the perfect one on the levels of the half of the atoms that lie furthest from the defect. The atoms described are any hydroxyl's O, the nearest metal to any H on metal and, where electrons are trapped, the nearby metal or pair of metals whose spheres gain most s electrons in r²SCAN. Beside an H, those must also match the metals that hold the electrons in our DFT code. If that leaves no O or no metal, the most changed one is added, which is that within 4 Å whose 1s level the defect moves most, up or down. In, Ga and Zn count as bonded to O within 2.65, 2.35 and 2.5 Å, and to H within 2.45, 2.2 and 2.25, and H to O within 1.3.", "film's_making": "The film is modelled by 8 cubic, periodic and stoichiometric cells of 168 atoms, with no surface and no hydrogen of their own. A learned potential cooled each from a melt, at 10 K/ps from 1,900 to 700 K, in a swollen box that it then released, which left it less dense, with wider voids. r²SCAN relaxed the cells to zero pressure, though a cube keeps a shear stress of about 1 GPa, and aged them: it put a vacancy (neutral, and +2) or a proton at each O, or a hydride beside each metal atom, relaxed, undid that and relaxed again, and kept any form that was over 0.04 eV lower with no O–O or metal–metal bond. A wider search can still find lower ones. A sputtered or ALD film isn't made so, and its structure may differ.", "known_errors": "An initial-state shift can have the wrong sign beside a defect: in our first 450 or so defects, r²SCAN's hole added 0.4 to 1.0 eV at a hydroxyl, and took 0.3 to 1.0 eV from a metal with trapped electrons, 0.2 ± 0.1 from a hydride's metal and 0.1 ± 0.2 from an O beside a vacancy. Beside a charged defect that was alone, with no free carriers, the shifts would be roughly 0.2 eV higher for each positive charge and lower for each negative one, which can be 100% of them, and that isn't added. The few drawn atoms leave the zero of the shifts with a hole unsure by about 0.04 eV, or 8% of a shift of 0.5 eV. In five defects' cells, a cutoff of 600 eV or four k-points moved r²SCAN's shifts by at most 0.01 eV, or 2% of their mean size. Between gases, such shifts were within about 5% of those of PySCF with all electrons, though each metal had only two or three gases. No larger cell was tried, and no second code has repeated a film.", "lab_check": "Against hydroxyls' measured O 1s shifts in eight crystalline hydroxides and oxyhydroxides, r²SCAN's were 14% (0.16 eV) off on average, mostly too small, which passes our bar of 25%. LAK's and HSE06's were 12% off. In amorphous InGaZnO₄, ZnGa₂O₄ and ZnAl₂O₄, seven separations of O 1s from a metal's line, less the same in that metal's own oxide, were 92% (0.23 eV) off in r²SCAN, which misses that bar, though the sources themselves scatter by 0.1 to 0.3 eV. The shifts of metal–metal bonds in GaSe and InSe had the right sign and were 33% too small, but are too few for a test. No shift at a vacancy or a hydride was checked.", "series": "XPS shifts: added H atoms in amorphous InGaZnO₄ of low density (5.53 g/cm³)", "cell": {"name": "cell 6, site 156", "atoms_with_no_defect": "In24 Ga24 Zn24 O96", "side_Å": 13.27, "film's_density_g/cm³": 5.53}, "charge": "−1", "hydrogen_is": "a hydroxyl", "atoms_within_4_Å_of_the_defect_or_described_below,_by_their_numbers_in_this_cell,_xyz_in_Å": "H 168: 0.00 0.00 0.00; O 73: 0.82 0.47 -0.29; O 133: -1.20 -0.98 0.92; Zn 61: 2.11 -0.42 0.89; In 23: 0.58 2.47 0.43; O 156: -1.08 1.97 1.68; O 94: 0.94 -0.84 2.59; Zn 67: 0.15 -2.41 1.61; In 3: -0.37 -1.37 -2.55; Ga 47: -2.71 -1.11 -0.08; O 82: 1.63 -2.48 0.30; O 95: -1.35 0.48 -2.62; In 22: -1.27 0.07 2.74; O 135: -2.06 -2.20 -1.45; Ga 28: 1.78 -2.46 -1.56; O 137: 2.50 1.27 2.17; O 85: -0.33 3.36 -1.24; Zn 53: 2.84 1.59 -1.92; O 113: 2.59 2.74 -0.36; O 163: -3.76 0.25 -0.77; In 10: -0.45 2.35 -3.05", "about_this_form": ["Its H is bonded as at charge +1, and metals nearby trap the two further electrons. Except in Ga-rich films with no In, such forms nearly always lie over their site's form at +1 in HSE06, even with the Fermi level at the conduction edge."], "atoms": [{"line": "O 1s of atom 73", "is": "a hydroxyl's O", "neighbours_(and_how_many_O_each_metal_has)": "Zn at 1.96 Å (5 O), In at 2.14 Å (5 O); H at 0.987 Å", "from_the_defect_Å": 0.99, "in_the_perfect_film": "Ga at 1.90 Å (4 O), Zn at 1.94 Å (4 O), Zn at 2.16 Å (5 O), In at 2.24 Å (5 O)", "moved_from_there_Å": 1.35, "initial-state_shift_in_r²SCAN_eV": 0.22, "of_which_the_change_from_the_perfect_film_eV": -0.35, "shift_with_the_hole_eV": {"r²SCAN": 0.67, "LAK": 0.8, "HSE06": 0.67}}, {"line": "In 3d of atom 3", "is": "a metal with a share of the trapped electrons", "neighbours": "O at 2.08, 2.09 and 2.18 Å; nearest metal Ga at 2.60 Å", "from_the_defect_Å": 2.91, "in_the_perfect_film": "O at 2.06, 2.09, 2.10, 2.15 and 2.24 Å; nearest metal Ga at 3.00 Å", "moved_from_there_Å": 0.17, "s_electrons_gained_in_r²SCAN": 0.17, "initial-state_shift_in_r²SCAN_eV": 0.14, "of_which_the_change_from_the_perfect_film_eV": 0.01, "shift_with_the_hole_eV": {"r²SCAN": -0.25, "LAK": -0.29, "HSE06": -0.29}}, {"line": "Ga 2p of atom 28", "is": "a metal with a share of the trapped electrons", "neighbours": "O at 1.87, 1.87 and 1.88 Å; nearest metal In at 2.60 Å", "from_the_defect_Å": 3.42, "in_the_perfect_film": "O at 1.82, 1.82, 1.89 and 1.90 Å; nearest metal Zn at 2.91 Å", "moved_from_there_Å": 0.62, "s_electrons_gained_in_r²SCAN": 0.08, "initial-state_shift_in_r²SCAN_eV": 0.16, "of_which_the_change_from_the_perfect_film_eV": 0.25, "shift_with_the_hole_eV": {"r²SCAN": -0.29, "LAK": -0.33, "HSE06": -0.32}}], "other_atoms_within_4_Å": {"columns": "the atom (and its neighbours), its distance from the defect in Å, its initial-state shift in r²SCAN, and the change in that from the perfect film, in eV", "rows": ["O 133 (InGaZn, was InGaZn2) 1.81 -0.23 -0.15", "Zn 61 (5 O, was 4 O) 2.33 -0.07 -0.60", "In 23 (5 O, was 6 O) 2.58 -0.43 -0.56", "O 156 (In4, was In3Zn) 2.81 -0.46 -0.21", "O 94 (InGaZn2) 2.88 -0.65 -0.66", "Zn 67 (5 O) 2.91 -0.13 0.03", "Ga 47 (4 O) 2.93 0.18 -0.07", "O 82 (GaZn3, was GaZn2) 2.98 0.20 0.63", "O 95 (In2Ga) 2.99 0.01 -0.26", "In 22 (6 O) 3.02 -0.56 -0.20", "O 135 (In2Ga) 3.34 -0.01 -0.10", "O 137 (GaZn2, was Ga2Zn) 3.55 -0.78 -0.51", "O 85 (In2Zn, was In3Zn) 3.60 -0.26 -0.51", "Zn 53 (4 O, was 5 O) 3.78 0.12 0.23", "O 113 (In2Zn2) 3.79 0.08 -0.29", "O 163 (InGa2) 3.84 1.03 0.28", "In 10 (5 O, was 4 O) 3.88 -0.11 -0.28"]}, "initial-state_shifts_in_r²SCAN_of_the_cell's_95_O_other_than_a_hydroxyl's": {"mean_change_from_the_perfect_film_of_the_10_within_4_Å_eV": -0.18, "greatest_eV": {"here": 1.03, "at_the_same_sites_in_the_perfect_film": 0.86}, "number_over_+0.8_eV": {"here": 2, "at_the_same_sites_in_the_perfect_film": 1}}, "rough_addition_to_the_shifts_beside_the_defect_if_it_were_alone,_with_no_background_or_free_carriers,_as_a_point_charge_in_the_film's_calculated_static_permittivity_eV": -0.23, "mean_seconds_for_one_hole_on_16_vCPUs,_with_the_last_two_starting_from_r²SCAN's_orbitals": {"the start in PBEsol": 344, "r²SCAN": 525, "LAK": 605, "HSE06": 2766}, "run_times": ["r²SCAN ground state, with core levels and field gradients, in VASP, 2 runs (168 to 169 atoms): 591 to 847 s each on 16 vCPUs (Intel Xeon).", "single points with a core hole in r²SCAN, then LAK, then HSE06, in VASP, 3 runs (169 atoms): 3,719 to 4,905 s each on 16 vCPUs (AMD EPYC).", "LAK ground state, with core levels and field gradients, in VASP (169 atoms): 924 s on 16 vCPUs (AMD EPYC).", "HSE06 ground state, with core levels and field gradients, in VASP (169 atoms): 2,969 s on 16 vCPUs (Intel Xeon)."]}